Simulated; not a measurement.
{"formula": "Ca3BN3", "space_group": "P4/mmm", "property": "point defect", "of": {"defect": "Li on Ca's site", "site": ["Ca", "2h", 0.5, 0.5, 0.2771]}, "method": {"name": "DD-RSH-CAM supercell at one k-point, with the atoms held where r²SCAN left them after a search in PBEsol, and corrected for its size", "program": "VASP 6.6.1, with our DFT code for the band gap and the permittivities, and pydefect 0.10.1 for the correction", "known_error": "Four deep acceptors' levels were 0.4 to 1.2 eV deeper than measured."}, "notes": ["Charges from +1 to −1 were calculated, in a supercell of 56 atoms whose images lie 10.0 Å apart. There, at one mean-value k-point, away from Γ, VASP relaxed twelve defect structures with PBEsol, and then, with r²SCAN, the best at each charge that the defect held. A relaxation stops, often at its first step in the second functional, once it is predicted to gain under 4 meV more in the first or 8 meV in the second, and that gain is counted. One that runs out of steps may have up to 50 meV left. The size correction (after Kumagai and Oba) uses a static permittivity of 14.7 to 16.2 by axis. Of two sites it is on the one that is lowest at a charge of −1, by 0.82 eV in PBEsol. Its other charges were started only there, and on another site its levels may differ.", "Only the nearest neighbours are listed, so longer bonds may be left out."], "values": {"host_band_gap_eV": 1.76, "stable_charges": [0, -1], "further_charges_may_be_stable": true, "transition_levels": [{"charges": "0/-1", "above_valence_band_eV": 0.5, "below_conduction_band_eV": 1.26}]}, "structure": {"cell": {"a": 3.548, "c": 8.108}, "sites": [["Ca", "1a", 0, 0, 0], ["Ca", "2h", 0.5, 0.5, 0.2771], ["B", "1b", 0, 0, 0.5], ["N", "1c", 0.5, 0.5, 0], ["N", "2g", 0, 0, 0.334]], "relaxed_in": "r²SCAN", "starting_structure": "a measured one from the Crystallography Open Database"}, "ground_state": {"method": "r²SCAN", "program": "our DFT code", "energy_above_hull_meV_per_atom": 0, "magnetic_order": "none"}, "notes_on_the_results": {"notes": ["VASP then ran DD-RSH-CAM on two of the defect's structures and on the perfect cell, with the atoms held. Those are the states that were stable in r²SCAN or might become so, and the hybrid hasn't tested any other charge. The valence-band top is the perfect cell's highest level, moved by r²SCAN's step from its k-point to the true top, and the gap of 1.8 eV is DD-RSH-CAM's by our DFT code. DD-RSH-CAM's share of exact exchange falls from 100% at short range to 20% at long range, which is the inverse of the crystal's electronic permittivity, and is half way between at 0.4 Å.", "As the Fermi level rises through the gap, the defect's charge goes from 0 to −1. (0/−1) lies 0.50 eV above the valence-band top and 1.26 eV below the conduction-band bottom. No positive state was found to be stable in the gap (but no starting structure put a second hole into the first one's distortion).", "Counting from the valence-band top, the study from r²SCAN's energies, in HSE06's gap of 1.3 eV, has (0/−1) at 0.28 eV. That puts (0/−1) 1.04 eV below HSE06's conduction-band bottom. That study's energy at a charge of 0 isn't plain r²SCAN's, whose self-interaction tends to spread a carrier. The trapped hole's energy is taken from its orbital, as calculated in the same structure without that carrier.", "At a charge of −1, it has 4 N at 2.03 to 2.72 Å, where Ca had 5 N at 2.25 to 2.55 Å (of which 1 N is now 2.76 Å away), and lies 0.3 Å off the site. At a charge of 0, with one unpaired electron and 48% of the atoms' spin on one N, it has 4 N at 2.06 to 2.73 Å, where Ca had 5 N at 2.25 to 2.55 Å (of which 1 N is now 2.80 Å away).", "The remaining notes are on the crystal's structure and ground state.", "At its size, the gap in r²SCAN is typically 20 to 40% too narrow, by our tests, and can be under half the real one."]}, "run_times": {"this_property": ["Our DFT code, r²SCAN DFPT permittivity and Born charges with their ground state (7 atoms, 216 k-points, further k-points of its own for the field's response): 22 s on 4 vCPUs (AMD EPYC).", "Our DFT code, RPA@r²SCAN dielectric matrix at one q-point with its ground state (7 atoms, 9 k-points, 916 empty bands, 150 eV screening cutoff): 6 s on 16 vCPUs (AMD EPYC).", "Our DFT code, DD-RSH-CAM single point (7 atoms, 144 k-points): 13 s on 16 vCPUs (AMD EPYC 9R45).", "Our DFT code, r²SCAN single point (7 atoms, 100 k-points): 6 s on 4 vCPUs (AMD EPYC).", "Our DFT code, HSE06 single point (7 atoms, 144 k-points): 15 s on 16 vCPUs (AMD EPYC).", "Our DFT code, r²SCAN single point with band energies (7 atoms, 216 k-points, bands at 4 k-points): 6 s on 4 vCPUs (AMD EPYC).", "Our DFT code, r²SCAN DFPT Γ-point phonons, permittivity and Born charges with their ground state (7 atoms, 216 k-points, further k-points of its own for the field's response): 26 s on 16 vCPUs (AMD EPYC).", "pydefect, finite-size charge corrections, 15 runs: 2 to 4 s each on 4 vCPUs (AMD EPYC), summing to 42 s.", "Its runs, timed or not, include those on the perfect crystal, and the semilocal search for the defect's structures."]}}